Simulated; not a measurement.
{"formula": "KBaYSi2O7", "space_group": "P2_1/c", "property": "point defect", "of": {"defect": "F on O's site", "site": ["O", "4e", 0.2639, 0.5395, 0.6271]}, "method": {"name": "r²SCAN supercell at one k-point, searched from several starting structures in PBEsol, corrected for its size, and set against HSE06's band edges", "program": "VASP 6.6.1, with our DFT code for the band edges and the permittivity, and pydefect 0.10.1 for the correction"}, "notes": ["The remaining notes are on the crystal's structure and ground state.", "The gap in r²SCAN is typically 20 to 30% too narrow, by our tests."], "caution": "Some of these results are doubtful; see the notes after them.", "structure": {"cell": {"a": 9.78, "b": 5.729, "c": 14.237, "beta": 117.01}, "sites": [["K", "4e", 0.0041, 0.2347, 0.1351], ["Ba", "4e", 0.4648, 0.2309, 0.328], ["Y", "4e", 0.2612, 0.2406, 0.5218], ["Si", "4e", 0.171, 0.7447, 0.1464], ["Si", "4e", 0.3265, 0.7287, 0.3786], ["O", "4e", 0.0088, 0.2404, 0.4361], ["O", "4e", 0.1777, 0.7029, 0.7638], ["O", "4e", 0.2577, 0.0013, 0.6513], ["O", "4e", 0.2639, 0.5395, 0.6271], ["O", "4e", 0.2998, 0.0347, 0.9083], ["O", "4e", 0.3239, 0.5807, 0.9612], ["O", "4e", 0.4798, 0.7431, 0.3613]], "relaxed_in": "r²SCAN", "starting_structure": "a measured one from the Crystallography Open Database"}, "values": {"host_band_gap_eV": 6.49, "stable_charges": [1, -1], "transition_levels": [{"charges": "+1/-1", "above_valence_band_eV": 5.27, "below_conduction_band_eV": 1.22}], "formation_energy_with_fermi_level_at_valence_band_top_eV": {"+1": -3.02, "0": 2.48, "-1": 7.51}, "formation_energy_with_fermi_level_in_mid_gap_eV": 0.22, "growth_for_these_energies": {"favours_the_defect": "most", "chemical_potentials_from_elements_at_0_K_eV": {"F": -5.04, "O": -4.64}, "in_equilibrium_with": ["elemental Si", "solid Ba₄Y₃F₁₇ from the Materials Project", "solid K₂YF₅ from the Materials Project", "solid K₉Y₃Si₁₂O₃₂F₂ from the Materials Project", "solid BaF₂ from the Materials Project"]}, "capture_of_a_carrier": {"charge_before": -1, "captures": "hole", "zero_phonon_line_eV": 5.03, "relaxation_energy_eV": 1.47, "mean_phonon_energy_meV": 72, "huang_rhys_factor": 20.5, "classical_barrier_to_nonradiative_capture_eV": 2.15, "emission_peak_if_radiative_eV": 3.56, "emission_width_at_300_K_eV": 0.81}}, "ground_state": {"method": "r²SCAN", "program": "our DFT code", "energy_above_hull_meV_per_atom": 0, "magnetic_order": "none"}, "notes_on_the_results": {"notes": ["Charges from +1 to −1 were calculated, in a supercell of 96 atoms whose images lie 11.3 Å apart. There, at one mean-value k-point, away from Γ, VASP relaxed 13 defect structures with PBEsol, and then, with r²SCAN, the best at each charge that the defect held. A relaxation stops, often at its first step in the second functional, once it is predicted to gain under 4 meV more in the first or 8 meV in the second, and that gain is counted. One that runs out of steps may have up to 50 meV left. The size correction (after Kumagai and Oba) uses a static permittivity of 9.0 to 11.9 by axis. Of three sites it is on the one that is lowest at a charge of +1, by 0.07 and 0.83 eV in PBEsol. Its other charges were started only there, and on another site its levels may differ. Of the seven sites that O has, only three were calculated.", "Aligned by the mean electrostatic potential, HSE06's valence-band top lies 0.79 eV below r²SCAN's, and its conduction-band bottom 0.22 eV above r²SCAN's, whose gap is 5.47 eV with the supercell's settings. Unless it is said below, a deep level stays put while those edges move, so its depth changes by that edge's shift.", "The level (+1/−1) takes more than one electron at once (negative U), and there the charge 0 lies 0.24 eV higher.", "At a charge of +1, it has 1 Si at 1.70 Å and 1 Y at 2.46 Å, where O had 1 Si at 1.63 Å and 1 Y at 2.27 Å. At a charge of −1, it has 1 Y at 2.16 Å, 2 Ba at 2.60 to 2.76 Å and 1 O at 2.61 Å, where O had 1 Si at 1.63 Å, 1 Y at 2.27 Å and 1 Ba at 2.76 Å (of which 1 Si is now 2.99 Å away), and lies 0.4 Å off the site, and one Si atom has moved 1.0 Å away from the defect's site.", "At a charge of −1 the defect can capture a hole from the valence-band top, which frees 5.03 eV. The atoms then move, by 3.0 amu^½ Å in mass-weighted distance, and give 1.47 eV to phonons, so the emission peaks at 3.56 eV. Of that relaxation, 0.41 eV is the correction for the cell's size, mostly for the ions' polarisation beyond it. The motion and its forces are only those within the cell. By the forces that set off that motion, the phonons' mean energy is 72 meV, and so the Huang–Rhys factor is 21. That makes the band 0.76 eV wide at half its height in the cold, and 0.81 eV at 300 K. The two states' parabolas cross 2.2 eV up, which is the classical barrier to capture without light. Any error in HSE06's gap passes into these energies. This capture is at the level (0/−1), 5.03 eV above the valence-band top and 1.46 eV below the conduction-band bottom. That isn't among the levels above, since the state at a charge of 0 misses being stable by 0.24 eV where it comes nearest. In that state, with one unpaired electron and 69% of the atoms' spin on one Si, one K and one O, it has 1 Y at 2.20 Å, 2 Ba at 2.64 to 2.84 Å and 1 Si at 2.69 Å, where O had 1 Si at 1.63 Å, 1 Y at 2.27 Å and 1 Ba at 2.76 Å, and lies 0.3 Å off the site, and one Si atom has moved 0.8 Å away from the defect's site. Stiff modes rule the phonons' mean energy, so the Huang–Rhys factor is a lower bound. The hole is taken from its band's edge, though by this method it first traps itself in this crystal, by 0.70 eV, which would lower the zero-phonon line by as much. In our tests in GaN, this method's emission peaks were 0.15 to 0.9 eV too low.", "F₂ and O₂ are taken as no richer than at 1000 K and 1 bar, and all else is at 0 K. With the Fermi level less than 3.02 eV above the valence-band top its energy is below zero, so it would form until it had pushed the Fermi level back.", "Only the nearest neighbours are listed, so longer bonds may be left out. HSE06 often makes so wide a gap too narrow, by a few tenths of an eV or, in the widest, by over 2 eV, so levels may lie further from one edge or both than is given, and one just inside the true gap may be missed. The edges' error also passes into the formation energies of charged states, and of those with a shallow or localised carrier."], "on_the_method": {"known_error": "Twenty donors' levels were 0.15 eV from measured ones on average, but the seven deeper than 0.1 eV were 0.4 off and the worst 1.4; formation energies were 0.5 eV off for Schottky and Frenkel pairs, nearly all in halides, and a like calculation of neutral oxygen vacancies was 0.8 eV off."}}, "run_times": {"this_property": ["Our DFT code, r²SCAN single point (48 atoms, 18 k-points): 10 s on 16 vCPUs (AMD EPYC).", "Our DFT code, HSE06 single point (48 atoms, 8 k-points): 2.5 min on 32 vCPUs (AMD EPYC).", "Our DFT code, r²SCAN single point with band energies (48 atoms, 30 k-points, bands at 4 k-points): 16 s on 16 vCPUs (AMD EPYC).", "Our DFT code, r²SCAN DFPT Γ-point phonons, permittivity and Born charges with their ground state (48 atoms, 18 k-points, further k-points of its own for the field's response): 2.6 min on 16 vCPUs (AMD EPYC).", "pydefect, finite-size charge corrections, 13 runs: 2 to 3 s each on 4 vCPUs, summing to 28 s.", "Its runs, timed or not, include those on the perfect crystal, and any on an element, but not those behind its hull of competing phases."]}}